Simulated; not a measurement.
{"formula": "Na3LaMn3O3(AsO4)3", "space_group": "P6_3/m", "property": "refractive index and optical absorption", "method": {"name": "r²SCAN+U by independent particles, moved to HSE06's gap, without excitons, local fields, phonons or spin–orbit coupling", "program": "dft", "known_error": "We have no test on magnets, and in our tests on 54 other crystals with direct gaps over 1.2 eV, it missed the refractive index measured below the gap by 3% on average."}, "notes": ["In a magnet one shift for all transitions is crude, and those within an ion's own shell, which colour many such crystals, are missing. r²SCAN+U misplaces the f levels of La, so the transitions from or to them are unreliable.", "The onsets share the error of HSE06's gap. In our tests on 44 magnetic insulators of 3d metals, HSE06 missed the measured gap, mostly an edge of absorption, by 0.7 eV on average, and was usually too wide.", "The remaining notes are on the crystal's structure and ground state.", "In our tests on oxides, the gap in r²SCAN with a U missed measured ones by 0.5 eV on average, and was about as often too wide as too narrow.", "r²SCAN+U can choose the wrong magnetic order, or give one to a crystal that really has none."], "values": {"refractive_index_at_long_wavelengths": 1.83, "electronic_permittivity": 3.34, "refractive_index_at_589_nm": 1.87, "refractive_index_at_589_nm_by_polarisation": {"across c": 1.84, "along c": 1.94}, "birefringence_at_long_wavelengths": 0.083, "birefringence_at_589_nm": 0.101, "abbe_number": 22, "onset_of_direct_absorption_at_1_per_μm_eV": 3.28, "onset_above_band_gap_eV": 0.16, "onset_of_direct_absorption_at_10_per_μm_eV": 3.83, "direct_absorption_at_589_nm_per_μm": 0, "efficiency_of_an_ideal_solar_cell_0.5_μm_thick_by_direct_absorption_percent": 2.2}, "structure": {"cell": {"a": 11.192, "c": 6.071}, "sites": [["Na", "6h", 0.0981, 0.2591, 0.25], ["La", "2c", "1/3", "2/3", 0.25], ["Mn", "6g", 0.5, 0, 0], ["As", "6h", 0.395, 0.2137, 0.25], ["O", "6h", 0.0846, 0.611, 0.25], ["O", "6h", 0.2257, 0.1506, 0.25], ["O", "6h", 0.4192, 0.0764, 0.25], ["O", "12i", 0.1678, 0.4767, 0.5215]], "relaxed_in": "r²SCAN+U (U = 1.7 eV on Mn)", "starting_structure": "a measured one from the Crystallography Open Database"}, "ground_state": {"method": "r²SCAN+U", "program": "dft", "energy_above_hull_meV_per_atom": 0, "magnetic_order": "ferromagnetic"}, "notes_on_the_results": {"notes": ["Every transition is moved up by 1.50 eV, which makes the least direct gap 3.26 eV, as in HSE06. The band gap in HSE06 is 3.12 eV, and without phonons nothing is absorbed between the two.", "The transition across r²SCAN+U's least direct gap, at H, is forbidden or nearly so: its Kane energy 2|p|²/m is under 0.01 eV. The first transition at that point whose mean Kane energy is 1 eV or more lies 1.44 eV higher.", "The polarisations' onsets lie close together: their spread, from where one reaches 1 per μm to where all do, is 0.01 eV.", "Up to 10 eV, the mean ε₂, smoothed by 0.1 eV, has peaks of 0.70 at 3.8 eV, 1.8 at 4.8 eV and 3.0 at 9.0 eV.", "Sunlight (AM1.5G) offers 1.3 mA/cm² above the band gap of 3.12 eV, of which a film 500 nm thick on a mirror, with no reflection at its front, absorbs 0.8 by direct transitions. With only the radiative loss of a perfect absorber with that gap, a film's efficiency would be 2.2%."]}, "run_times": {"this_property": ["HSE06 single point with band energies (50 atoms, 16 k-points, bands at 3 k-points, spin-polarised): 1.9 min on 32 vCPUs (AMD EPYC).", "r²SCAN+U single point with independent-particle optics (50 atoms, 96 k-points, 427 bands, k·p interpolation between the k-points, spin-polarised): 3.4 min on 16 vCPUs (AMD EPYC).", "r²SCAN+U single point with independent-particle optics (50 atoms, 96 k-points, 1 k-point for the optics, 124 empty bands, spin-polarised): 2.1 min on 16 vCPUs (AMD EPYC).", "Together these used 2.5 vCPU-hours."]}}